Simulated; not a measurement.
{"formula": "SrPb(CN2)Cl2", "space_group": "Cm", "property": "Bader charges", "method": {"name": "r²SCAN, with Bader's analysis of the density", "program": "our DFT code", "known_error": "In our tests on over 100 crystals, our DFT code's and VASP's mean charges of an element differed by 0.01 e in the median, and by about 0.3 e at most, in perchlorates, where our DFT code's match a calculation with all the electrons."}, "notes": ["Sites are numbered by element in the order of the structure's list, and are given only where an element's atoms differ by 0.05 e or more.", "A Bader charge is not an oxidation state: in a salt it's usually smaller, and in an alloy it also counts how the atoms share the space.", "Our own script averages the atoms' charges, and gives any maximum of the density on a bond between two like atoms of a non-metal or metalloid to those atoms.", "The values leave out spin–orbit coupling.", "The remaining notes are on the crystal's structure and ground state.", "Without spin–orbit coupling, the gap in r²SCAN of a halide of Tl or Pb is typically about 10% too narrow.", "With spin–orbit coupling a gap in r²SCAN is usually too narrow, so it needn't be nearer the real one than the gap without."], "structure": {"cell": {"a": 9.674, "b": 4.21, "c": 7.416, "beta": 97.99}, "sites": [["Sr", "2a", 0, 0, 0], ["Pb", "2a", 0.3693, 0, 0.5478], ["C", "2a", 0.6815, 0, 0.7618], ["N", "2a", 0.5648, 0, 0.8093], ["N", "2a", 0.7994, 0, 0.7177], ["Cl", "2a", 0.0527, 0, 0.4095], ["Cl", "2a", 0.3093, 0, 0.0992]], "relaxed_in": "r²SCAN", "starting_structure": "a calculated one from the Open Quantum Materials Database"}, "values": {"mean_charges_e": {"Sr": 1.64, "Pb": 1.36, "C": 1.74, "N": -1.59, "Cl": -0.78}, "charges_of_unlike_sites_e": {"Cl1": -0.75, "Cl2": -0.81}, "mean_basin_volumes_Å3": {"Sr": 18.4, "Pb": 23.8, "C": 6.5, "N": 17.4, "Cl": 32.0}}, "ground_state": {"method": "r²SCAN", "program": "our DFT code", "energy_above_hull_meV_per_atom": 6, "magnetic_order": "none"}, "run_times": {"this_property": ["Our DFT code, r²SCAN single point with Bader charges (7 atoms, 240 k-points): 20 s on 4 vCPUs (Intel Xeon)."]}}